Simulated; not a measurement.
{"formula": "Y2O2S", "space_group": "P-3m1", "property": "point defect", "of": {"defect": "O vacancy"}, "method": {"name": "r²SCAN supercell at one k-point, searched from several starting structures in PBEsol, corrected for its size, and set against HSE06's band edges", "program": "VASP 6.6.1, with our DFT code for the band edges and the permittivity, and pydefect 0.10.1 for the correction", "known_error": "Seven anion vacancies' levels were 0.6 eV from measured ones on average; formation energies were 0.5 eV off for Schottky and Frenkel pairs, nearly all in halides, and a like calculation of neutral oxygen vacancies was 0.8 eV off."}, "notes": ["Charges from +2 to −4 were calculated, in a supercell of 60 atoms whose images lie 10.1 Å apart. There, at one mean-value k-point, away from Γ, VASP relaxed 17 defect structures with PBEsol, and then, with r²SCAN, the best at each charge that the defect held. A relaxation stops, often at its first step in the second functional, once it is predicted to gain under 4 meV more in the first or 8 meV in the second, and that gain is counted. One that runs out of steps may have up to 50 meV left. The size correction (after Kumagai and Oba) uses a static permittivity of 13.1 to 13.6 by axis.", "The remaining notes are on the crystal's structure and ground state.", "The gap in r²SCAN is typically 20 to 30% too narrow, by our tests."], "caution": "Some of these results are doubtful; see the notes after them.", "values": {"host_band_gap_eV": 4.14, "stable_charges": [2, 1, 0, -1, -2], "transition_levels": [{"charges": "+2/+1", "above_valence_band_eV": 2.04, "below_conduction_band_eV": 2.1}, {"charges": "+1/0", "above_valence_band_eV": 2.88, "below_conduction_band_eV": 1.26}, {"charges": "0/-1", "above_valence_band_eV": 3.95, "below_conduction_band_eV": 0.19}, {"charges": "-1/-2", "above_valence_band_eV": 4.13, "below_conduction_band_eV": 0.01}], "formation_energy_with_fermi_level_at_valence_band_top_eV": {"+2": -4.76, "+1": -2.72, "0": 0.16, "-1": 4.11, "-2": 8.24, "-3": 12.77}, "formation_energy_with_fermi_level_in_mid_gap_eV": -0.65, "growth_for_these_energies": {"favours_the_defect": "most", "chemical_potentials_from_elements_at_0_K_eV": {"O": -6.51}, "in_equilibrium_with": ["elemental Y", "solid Y₆S₅ from Alexandria"]}, "opposite_growth": {"chemical_potentials_from_elements_at_0_K_eV": {"O": -2.25}, "in_equilibrium_with": ["solid Y₂O₂(SO₄) (structure by analogy)"], "adds_to_formation_energy_eV": 4.27}, "unpaired_electrons": {"+2": 0, "+1": 1, "0": 0, "-1": 1, "-2": null}, "capture_of_a_carrier": {"charge_before": 2, "captures": "electron", "zero_phonon_line_eV": 2.1, "relaxation_energy_eV": 0.82, "mean_phonon_energy_meV": 34, "huang_rhys_factor": 24.2, "classical_barrier_to_nonradiative_capture_eV": 0.5, "emission_peak_if_radiative_eV": 1.28, "emission_width_at_300_K_eV": 0.52}}, "structure": {"cell": {"a": 3.792, "c": 6.6}, "sites": [["Y", "2d", "1/3", "2/3", 0.2831], ["O", "2d", "1/3", "2/3", 0.6292], ["S", "1a", 0, 0, 0]], "relaxed_in": "r²SCAN", "starting_structure": "a calculated one from the Materials Project"}, "ground_state": {"method": "r²SCAN", "program": "our DFT code", "energy_above_hull_meV_per_atom": 0, "magnetic_order": "none"}, "notes_on_the_results": {"notes": ["Aligned by the mean electrostatic potential, HSE06's valence-band top lies 0.45 eV below r²SCAN's, and its conduction-band bottom 0.27 eV above r²SCAN's, whose gap is 3.42 eV with the supercell's settings. Unless it is said below, a deep level stays put while those edges move, so its depth changes by that edge's shift.", "At a charge of +2, its 4 nearest Y (at first 2.27 Å away) move about 0.25 Å outwards. At a charge of +1, with one unpaired electron and 79% of the atoms' spin on four Y, its 4 nearest Y (at first 2.27 Å away) move about 0.15 Å outwards. At a charge of 0, its 4 nearest Y (at first 2.27 Å away) move about 0.05 Å outwards. At a charge of −1, with one unpaired electron and 51% of the atoms' spin on four Y, its 4 nearest Y (at first 2.27 Å away) move by under 0.05 Å on average. At a charge of −2, with two unpaired electrons and 52% of the atoms' spin on four Y, its 4 nearest Y (at first 2.27 Å away) move by under 0.05 Å on average.", "At a charge of +2 the defect can capture an electron from the conduction-band bottom, which frees 2.10 eV. The atoms then move, by 2.8 amu^½ Å in mass-weighted distance, and give 0.82 eV to phonons, so the emission peaks at 1.28 eV. Of that relaxation, 0.27 eV is the correction for the cell's size, mostly for the ions' polarisation beyond it. The motion and its forces are only those within the cell. By the forces that set off that motion, the phonons' mean energy is 34 meV, and so the Huang–Rhys factor is 24. That makes the band 0.39 eV wide at half its height in the cold, and 0.52 eV at 300 K. The two states' parabolas cross 0.50 eV up, which is the classical barrier to capture without light. Any error in HSE06's gap passes into these energies. Stiff modes rule the phonons' mean energy, so the Huang–Rhys factor is a lower bound. In our tests in GaN, this method's emission peaks were 0.15 to 0.9 eV too low.", "The spin isn't settled, since with no unpaired electrons the charge of −2 lies only about 0.14 eV higher than with two. That near the conduction-band bottom, and at so high a charge, (−1/−2) may not lie in the gap at all, given the error of the correction for the cell's size.", "With the Fermi level at the valence-band top, the formation energy is 17.52 eV at a charge of −4. By these runs that charge is never stable, and in a larger cell the defect may not keep it.", "O₂ is taken as no richer than at 1000 K and 1 bar, and all else is at 0 K. With the Fermi level less than 2.72 eV above the valence-band top, or less than 0.03 eV below the conduction-band bottom, its energy is below zero, so it would form until it had pushed the Fermi level back.", "At a charge of −3, where it isn't stable, the last carriers may be the band's own, which only so small a cell holds near the defect. The level (0/−1) lies inside r²SCAN's own conduction band, and would leave the gap if it moved with that edge to HSE06's. The level (−1/−2) lies inside r²SCAN's own conduction band, and would leave the gap if it moved with that edge to HSE06's. The charge −1 is stable by only 0.09 eV, which is within this method's error, so it may not be stable at all. Each charge's spin was chosen at a k-point that splits degenerate levels, and in PBEsol unless another came close there, so a higher one may be the true one. HSE06 often makes so wide a gap too narrow, by a few tenths of an eV or, in the widest, by over 2 eV, so levels may lie further from one edge or both than is given, and one just inside the true gap may be missed. The edges' error also passes into the formation energies of charged states, and of those with a shallow or localised carrier."]}, "run_times": {"this_property": ["Our DFT code, r²SCAN single point (5 atoms, 144 k-points): 5 s on 4 vCPUs (Intel Xeon).", "Our DFT code, HSE06 single point with band energies (5 atoms, 75 k-points, bands at 3 k-points): 10 s on 16 vCPUs (AMD EPYC).", "Our DFT code, r²SCAN single point with band energies (5 atoms, 288 k-points, bands at 4 k-points): 6 s on 4 vCPUs (AMD EPYC).", "Our DFT code, r²SCAN DFPT Γ-point phonons, permittivity and Born charges with their ground state (5 atoms, 144 k-points, further k-points of its own for the field's response): 19 s on 4 vCPUs (AMD EPYC).", "pydefect, finite-size charge corrections, 24 runs: 2 to 3 s each on 4 vCPUs, summing to 52 s.", "Its runs, timed or not, include those on the perfect crystal, and any on an element, but not those behind its hull of competing phases."]}}